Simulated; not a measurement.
{"material": "TiGa3", "structure_type": "space group I4/mmm", "space_group": "I4/mmm (139)", "method": "Plane-wave PAW DFT, on a perfect, fully ordered crystal. r²SCAN, PBEsol and RPBE each relaxed it at 0 K within its space group, and searched its primitive cell for a lower electronic or magnetic state. Each keeps its own lattice. The main method is r²SCAN, whose lattice and moments any further method takes, with no such search. Spin–orbit coupling is left out unless it's named. Each film or square line is a flawless single crystal at 295 K, with the bulk's bands, and with walls that are assumed to scatter every electron diffusely. Grain boundaries, liners, surface states and confinement are left out, so the narrowest widths only show that model's limit. It's solved in the relaxation-time approximation, in which each state takes the transport time of the nearest patch of the Fermi surface in the bulk's full Boltzmann solution for scattering by phonons. A mean is over 192 evenly spread orientations, as for long grains in series.", "lab_check": "This model passed its lab check on elemental metals' films. With diffuse faces the main method differed from 16 measured rises in resistivity of thin single-crystal films, of 6 elemental metals and nearly all from one laboratory, by 39% on average (12 too low), where our limit for passing is 50%, and gave about half of the one magnet's. It differed from 12 less certain values by a factor of 1.5 on average. An earlier study of this model missed a stricter limit on more films. Lines are unchecked. No compound has a firm check.", "conventional_cell_by_method": {"r²SCAN": {"a_A": 3.7616, "c_A": 8.7313}, "PBEsol": {"a_A": 3.7466, "c_A": 8.6763}, "RPBE": {"a_A": 3.8401, "c_A": 8.9017}}, "primitive_cell_in_r²SCAN": {"vectors_A": [[-1.8808, 1.8808, 4.3657], [1.8808, -1.8808, 4.3657], [1.8808, 1.8808, -4.3657]], "fractional_sites": [["Ti", 0.0, 0.0, 0.0], ["Ga", 0.5, 0.5, 0.0], ["Ga", 0.75, 0.25, 0.5], ["Ga", 0.25, 0.75, 0.5]]}, "largest_difference_from_a_fuller_solution_on_the_Cartesian_axes_at_5_to_20_nm_percent": {"r²SCAN": 0.7, "PBEsol": 0.8, "RPBE": 0.8}, "widths_nm": [2, 3, 4, 5, 7, 10, 15, 20, 30, 50], "mean_resistivity_uohm_cm": {"r²SCAN": {"bulk": 11.8, "film": [41.7, 32.8, 28.0, 25.0, 21.4, 18.6, 16.3, 15.1, 13.9, 13.0], "line": [80.3, 57.7, 46.3, 39.4, 31.5, 25.4, 20.7, 18.4, 16.0, 14.2]}, "PBEsol": {"bulk": 11.5, "film": [41.3, 32.4, 27.7, 24.7, 21.1, 18.3, 16.0, 14.8, 13.7, 12.7], "line": [79.7, 57.3, 45.9, 39.1, 31.1, 25.1, 20.4, 18.1, 15.7, 14.0]}, "RPBE": {"bulk": 13.8, "film": [45.4, 35.9, 30.8, 27.7, 23.9, 20.9, 18.5, 17.2, 16.0, 15.1], "line": [84.9, 61.5, 49.6, 42.4, 34.2, 27.9, 23.0, 20.6, 18.2, 16.3]}}, "least_and_most_of_the_orientations_tried_in_r²SCAN_uohm_cm": {"film": {"5 nm": [18.2, 31.0], "10 nm": [14.9, 21.6], "20 nm": [13.1, 16.4]}, "line": {"5 nm": [28.1, 45.3], "10 nm": [19.9, 28.0], "20 nm": [15.6, 19.5]}}, "by_top_face_in_r²SCAN_uohm_cm": {"(001), with the current along [100]": {"film": {"5 nm": 21.6, "10 nm": 16.7, "20 nm": 14.0}, "line": {"5 nm": 45.0, "10 nm": 27.8, "20 nm": 19.2}}, "(001), with the current at right angles to [100]": {"film": {"5 nm": 21.6, "10 nm": 16.7, "20 nm": 14.0}, "line": {"5 nm": 45.0, "10 nm": 27.9, "20 nm": 19.2}}, "(100), with the current along [010]": {"film": {"5 nm": 31.0, "10 nm": 21.6, "20 nm": 16.4}, "line": {"5 nm": 45.0, "10 nm": 27.9, "20 nm": 19.2}}, "(100), with the current at right angles to [010]": {"film": {"5 nm": 25.4, "10 nm": 19.3, "20 nm": 16.0}, "line": {"5 nm": 37.1, "10 nm": 25.2, "20 nm": 18.9}}, "(110), with the current along [1-11]": {"film": {"5 nm": 22.7, "10 nm": 17.7, "20 nm": 15.0}, "line": {"5 nm": 41.9, "10 nm": 26.9, "20 nm": 19.3}}, "(110), with the current at right angles to [1-11]": {"film": {"5 nm": 19.9, "10 nm": 15.9, "20 nm": 13.8}, "line": {"5 nm": 37.1, "10 nm": 24.3, "20 nm": 17.8}}, "(101), with the current along [010]": {"film": {"5 nm": 30.4, "10 nm": 21.2, "20 nm": 16.1}, "line": {"5 nm": 45.3, "10 nm": 28.0, "20 nm": 19.3}}, "(101), with the current at right angles to [010]": {"film": {"5 nm": 27.6, "10 nm": 20.1, "20 nm": 16.2}, "line": {"5 nm": 41.8, "10 nm": 26.9, "20 nm": 19.4}}, "(111), with the current along [1-10]": {"film": {"5 nm": 18.2, "10 nm": 14.9, "20 nm": 13.1}, "line": {"5 nm": 28.1, "10 nm": 19.9, "20 nm": 15.6}}, "(111), with the current at right angles to [1-10]": {"film": {"5 nm": 26.4, "10 nm": 19.8, "20 nm": 16.1}, "line": {"5 nm": 39.9, "10 nm": 26.2, "20 nm": 19.2}}}, "mean_resistivity_of_a_10_nm_line": {"range_across_methods_as_percent_of_their_mean": 11.0, "over_copper's_in_the_same_functional": {"r²SCAN": 3.13, "PBEsol": 3.13, "RPBE": 3.21}}, "mean_resistivity_of_a_5_nm_line": {"range_across_methods_as_percent_of_their_mean": 8.4, "over_copper's_in_the_same_functional": {"r²SCAN": 2.72, "PBEsol": 2.72, "RPBE": 2.75}}, "run_times": ["r²SCAN relaxation of the crystal, with a search for lower electronic states, in the DFT code (4 atoms): 289 s on 32 vCPUs (Intel Xeon).", "PBEsol relaxation of the crystal, with a search for lower electronic states, in the DFT code (4 atoms): 376 s on 32 vCPUs (Intel Xeon).", "RPBE relaxation of the crystal, with a search for lower electronic states, in the DFT code (4 atoms): 381 s on 32 vCPUs (Intel Xeon).", "r²SCAN phonons and phonon-limited resistivity, in the DFT code (4 atoms): 589 s on 32 vCPUs (AMD EPYC).", "PBEsol phonons and phonon-limited resistivity, in the DFT code (4 atoms): 828 s on 32 vCPUs (Intel Xeon).", "RPBE phonons and phonon-limited resistivity, in the DFT code (4 atoms): 1,309 s on 32 vCPUs (Intel Xeon)."]}